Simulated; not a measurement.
{"formula": "Sb2S3", "space_group": "P2_1/m", "property": "refractive index and optical absorption", "method": {"name": "r²SCAN+rVV10 by independent particles, moved to HSE06's gap, without excitons, local fields, phonons or spin–orbit coupling", "program": "dft", "known_error": "In our tests on 54 crystals with direct gaps over 1.2 eV, it missed the refractive index measured below the gap by 3% on average, while Abbe numbers were about a quarter too high, and absorption near the edge was often only half the measured."}, "notes": ["Local fields would lower the index and the absorption most for light polarised perpendicular to its layers. In our tests on four layered semiconductors, that index less the one within the layers was 0.2 to 0.6 too high, so a large birefringence may be half the real one, and a small one many times too small or of the wrong sign. If p, d or f levels of Sb form a band edge, spin–orbit coupling mixes them, which can shrink the spread between polarisations.", "The onsets share the error of HSE06's gap. In our tests on 150 semiconductors to which it gave 1 to 4 eV, HSE06 missed the measured gap by 0.3 eV on average, and was up to about 1 eV too narrow in ionic ones.", "Coordinates of k are in the reciprocal axes of the conventional cell.", "The remaining notes are on the crystal's structure and ground state.", "Without spin–orbit coupling, a narrow gap in r²SCAN+rVV10 of a compound of Sb, Te, Hg or Tl can be too wide as well as too narrow."], "caution": "Some of these results are doubtful; see the notes after them.", "values": {"refractive_index_at_long_wavelengths": 3.64, "electronic_permittivity": 13.5, "refractive_index_at_589_nm": 5.06, "refractive_index_at_589_nm_by_polarisation": {"at 32° from c": 3.38, "at 28° from a": 5.2, "along b": 6.6}, "birefringence_at_long_wavelengths": 1.142, "birefringence_at_589_nm": 3.222, "abbe_number": null, "onset_of_direct_absorption_at_1_per_μm_eV": 1.55, "onset_above_band_gap_eV": 0.1, "onset_of_direct_absorption_at_10_per_μm_eV": 1.93, "direct_absorption_at_589_nm_per_μm": 20, "efficiency_of_an_ideal_solar_cell_0.5_μm_thick_by_direct_absorption_percent": 28.8}, "measured": ["Measured on Sb2S3 (orthorhombic, Pnma): electronic permittivity 7.2 (in the basal plane).", "Measured on Sb2S3 (Pnma): electronic permittivity 9.5 (along c, 320 K, infrared reflectance).", "Measured on Sb2S3 (amorphous): refractive index 2.943 (at 800 nm, ellipsometry).", "Measured on Sb2S3 (Pnma): refractive index 3.308 (at 1550 nm, crystalline state, ellipsometry).", "Measured on Sb2S3 (amorphous): refractive index 3.148 (at 633 nm, ellipsometry).", "Measured on Sb2S3 (stibnite, Pnma): size of the birefringence 0.37 (single crystal, at 431 nm, difference of two measured principal indices).", "Measured on Sb2S3 (stibnite, Pnma): size of the birefringence 0.61 (single crystal, at 610 nm, difference of two measured principal indices)."], "structure": {"cell": {"a": 7.884, "b": 3.828, "c": 8.368, "beta": 93.94}, "sites": [["Sb", "2e", 0.0416, 0.25, 0.199], ["Sb", "2e", 0.597, 0.25, 0.3232], ["S", "2e", 0.1519, 0.25, 0.6528], ["S", "2e", 0.6405, 0.25, 0.6173], ["S", "2e", 0.8145, 0.25, 0.975]], "relaxed_in": "r²SCAN+rVV10", "starting_structure": "a calculated one from the Alexandria database"}, "ground_state": {"method": "r²SCAN+rVV10", "program": "dft", "energy_above_hull_meV_per_atom": 56, "magnetic_order": "none"}, "notes_on_the_results": {"notes": ["Every transition is moved up by 0.30 eV, which makes the least direct gap 1.52 eV, as in HSE06. The band gap in HSE06 is 1.45 eV, and without phonons nothing is absorbed between the two.", "The transition across r²SCAN+rVV10's least direct gap, at a point near k = (0.18, 0, 0.23), is allowed: its Kane energy 2|p|²/m is 1.90 eV, as a mean over polarisations.", "Some polarisation reaches 1 per μm at 1.52 eV, and at 1.70 eV all of them do, a spread of 0.18 eV. The first polarisation lies at 31° from a and the last along b, 90° apart.", "Up to 9 eV, the mean ε₂, smoothed, has a peak of 18 at 2.5 eV.", "Light of 589 nm lies above the direct gap, so the index there is the real part of a complex one, which we haven't tested and which can change fast with the wavelength. The mean index doesn't rise from 656 nm to 486, where it is 4.78 and 4.30, so it has no Abbe number.", "The mean indices, the absorption, its onsets and the efficiency are from n and k averaged over the three principal polarisations, whose permittivities are the eigenvalues of the complex tensor. The electronic permittivity is the mean of those eigenvalues in the static limit, and so needn't be the mean index squared. At 589 nm the three polarisations have indices of 3.38, 5.20 and 6.60, and coefficients 4πk/λ of 5.0, 18 and 37 per μm. The onsets that are given for single polarisations are for linear ones, which needn't be these. Where the polarisations differ much, a real film or powder can be far from their mean, depending on its grains' size and orientation.", "Sunlight (AM1.5G) offers 30.7 mA/cm² above the band gap of 1.45 eV, of which a film 500 nm thick on a mirror, with no reflection at its front, absorbs 27.1 by direct transitions. With only the radiative loss of a perfect absorber with that gap, a film's efficiency would be 28.8%.", "Spin–orbit coupling, which is left out, narrows the least direct gap by 0.12 eV, and may move the onsets by as much.", "The remaining notes are on the crystal's structure and ground state.", "The crystal lies 56 meV per atom above another structure of this formula, one from the Materials Project in space group Pnma, whose strongest bonds, judged by their lengths, form chains."]}, "run_times": {"this_property": ["HSE06 single point with band energies (10 atoms, 72 k-points, bands at 10 k-points): 23 s on 16 vCPUs (AMD EPYC).", "r²SCAN+rVV10 single point with independent-particle optics, 2 runs (10 atoms, 72 k-points): 24 s (1 k-point for the optics, 16 empty bands) and 2.9 min (47 empty bands) on 4 vCPUs (AMD EPYC).", "Together these used 19 vCPU-minutes."]}}